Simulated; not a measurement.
{"formula": "La2InSi2", "space_group": "Pbam", "property": "optical response and colour of a metal", "method": {"name": "r²SCAN", "program": "dft", "known_error": "In our tests on 21 metals, its reflectance near 633 nm missed the measured one by 4 percentage points in the median, but by 19 to 28 in copper, TiN and AuAl₂, and in an earlier test by 38 in VN."}, "notes": ["The spectrum is that of independent particles, without local fields or spin–orbit coupling. The free electrons' damping isn't calculated, but taken as 0.1 eV. The transitions between bands are smeared by 0.1 eV, and their lifetimes, which would smooth peaks and dips, are left out.", "A reflectance is a flat surface's at normal incidence, and the colour is that of its mirror reflection in daylight. They and ε are means over polarisations. The film is free-standing and has that mean ε, and the sunlight is AM1.5G. The sphere is far smaller than the wavelength, and a value for a range is a mean over photon energy.", "r²SCAN misplaces the f levels of La, so the transitions from or to them are unreliable.", "The lowest plasmon is taken as the first energy at which ε₁ rises through zero with an ε₂ under 2, or under 5 if that zero is sharp. The strongest peak of energy loss can lie far higher. Over 8 eV ε₁ often grazes zero, so the plasmon can be many eV wide, and another zero could have counted. Its energy hasn't been tested against measurement."], "caution": "The crystal's structure or ground state is in some doubt; see the notes after the results.", "values": {"unscreened_plasma_energy_of_free_electrons_eV": 2.55, "least_unscreened_plasma_energy_over_polarisations_eV": 1.75, "polarisation_of_plasmon_and_onset": "along c", "lowest_plasmon_eV": 13.53, "interband_onset_eV": null, "reflectance_percent": {"450 nm": 50, "550 nm": 56, "633 nm": 55, "650 nm": 55}, "permittivity_at_633_nm": {"ε1": 2.7, "ε2": 25}, "interband_ε2": {"0.5 eV": 39, "0.75 eV": 31, "1 eV": 34, "1.25 eV": 32, "1.5 eV": 27, "2 eV": 25, "3 eV": 13, "5 eV": 7.9}, "colour_CIELAB": {"L*": 79, "a*": -1, "b*": 5, "C*": 5}, "sunlight_absorbed_by_an_opaque_piece_percent": 44, "daylight_through_a_10_nm_film_percent": 21, "width_of_hyperbolic_range_eV": 0.0, "absorption_of_a_small_sphere_in_water_um2_per_um3": {"400 to 700 nm": 15, "700 to 1350 nm": 4.7}, "mean_interband_ε2_from_800_to_2500_nm": 32}, "structure": {"cell": {"a": 7.708, "b": 14.991, "c": 4.438}, "sites": [["La", "4g", 0.1136, 0.2172, 0], ["La", "4g", 0.2497, 0.9651, 0], ["In", "4h", 0.0651, 0.6249, 0.5], ["Si", "4h", 0.0503, 0.0752, 0.5], ["Si", "4h", 0.1746, 0.8158, 0.5]], "relaxed_in": "r²SCAN", "starting_structure": "a calculated one from the Materials Project"}, "ground_state": {"method": "r²SCAN", "program": "dft", "energy_above_hull_meV_per_atom": 0, "magnetic_order": "none"}, "notes_on_the_results": {"notes": ["The free electrons' plasma energy is 2.55 eV (1.8 along a, 2.2 along b and 3.4 along c). The plasmon is given for light polarised along c, where the crystal conducts best. That polarisation's ε₁ first rises through zero at 0.87 eV, but with an ε₂ of 25 that is too damped to count as a plasmon. The lowest zero that is sharp, or has little loss, is the plasmon at 13.53 eV.", "For light polarised along c, the ε₂ of the transitions between bands is already over 1 at 0.3 eV, the lowest energy that is looked at, so no onset is given. A clear window, in which it stays under 1 just above the plasmon, is looked for only where the plasmon lies under 5 eV.", "At 633 nm, depending on the polarisation, it reflects 59% along a, 56% along b and 51% along c, a contrast of 8 points.", "The absorption of a small sphere of it in water has no strong, clear peak between 0.5 and 5 eV, but rises to 67 μm² per μm³ by 5 eV. The sphere's plasmon needs ε₁ near −3.5 and a small ε₂.", "From 2.60 eV to 4.19 eV, ε₁ is negative for one polarisation and positive for another, and that is the widest of several such stretches. But to count as hyperbolic it has to be larger in size than ε₂ in both, and no such range is 0.05 eV wide. Within that stretch it comes nearest at 3.64 eV, where ε is −2.8 + 13i along a, −5.0 + 13i along b and 3.1 + 9.9i along c.", "The remaining notes are on the crystal's structure and ground state.", "Learned potentials relaxed some other structures of this formula and put them higher, and DFT didn't calculate them, so one may still be lower."]}, "run_times": {"this_property": ["r²SCAN single point with independent-particle optics (20 atoms, 112 k-points, 237 empty bands): 67 min on 16 vCPUs (AMD EPYC)."]}}